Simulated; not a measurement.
{"formula": "MgAl2O4", "space_group": "Fd-3m", "property": "relaxed structure and ground state", "method": {"name": "MS2", "program": "VASP 6.6.1", "in_general": "The crystal is relaxed with density functional theory in VASP, a plane-wave PAW code, using MS2, a meta-GGA functional, with spin. DFT starts from a learned potential's guess (PET-MAD or PET-OMat) where that lies near the starting structure, and from the starting structure too where the guess goes far. A few collinear magnetic orders are tried wherever a moment survives, and the relaxation keeps the starting symmetry unless such an order lowers it. All this is at 0 K, for perfectly ordered crystals, without zero-point energy, spin–orbit coupling, a Hubbard U or long-range dispersion forces. VASP gives the energies, forces and stresses, and our own optimiser moves the atoms and the cell, with the stress corrected for the finite cutoff. In our tests, runs on one structure settled in states up to 0.17 eV per atom apart, and volumes were up to 8% too small."}, "values": {"volume_Å3_per_atom": 9.42, "density_g_per_cm3": 3.58, "formation_energy_eV_per_atom": -3.102, "band_gap_eV": 5.78, "least_direct_gap_eV": 5.8, "magnetic_order": "none"}, "structure": {"origin_choice": 2, "cell": {"a": 8.079}, "sites": [["Mg", "8a", 0.125, 0.125, 0.125], ["Al", "16d", 0.5, 0.5, 0.5], ["O", "32e", 0.2635, 0.2635, 0.2635]], "relaxed_in": "MS2", "starting_structure": "a measured one from the Crystallography Open Database", "before_relaxation": {"space_group": "Fd-3m", "origin_choice": 2, "cell": {"a": 8.09}, "sites": [["Mg", "8a", 0.125, 0.125, 0.125], ["Al", "16d", 0.5, 0.5, 0.5], ["O", "32e", 0.2633, 0.2633, 0.2633]]}}, "measured": ["Measured at an unlisted temperature: a = 8.090 Å (Finger et al., Physics and Chemistry of Minerals, 1986; COD 9005807). The relaxed volume is 0.4% smaller. In the measured cell, the relaxed fractional coordinates put every atom within 0.01 Å of its measured place."], "notes_on_the_results": {"notes": ["Relaxed MgAl₂O₄: space group Fd-3m, 14 atoms in the primitive cell, 9.42 Å³ per atom, 3.58 g/cm³", "Neighbours: Mg has 4 O at 1.94 Å [MgO₄ tetrahedron]. Al has 6 O at 1.92 Å [AlO₆ octahedron, angles 83 to 97°]. O has 3 Al at 1.92 Å and 1 Mg at 1.94 Å. The shortest Al–Al distance is 2.86 Å, Mg–Al 3.35 Å and Mg–Mg 3.50 Å.", "Formation energy: −3.102 eV per atom, from hcp Mg (space group P6_3/mmc), fcc Al (space group Fm-3m) and O₂ molecules.", "Magnetism: no moments survive from a start with parallel spins.", "Band gap (MS2): 5.78 eV, indirect, from a point near k = (0.22, 0.22, 0) to Γ. At their nearest, the two edges' k-points lie 0.24 Å⁻¹ apart. The least direct gap is 5.80 eV, at Γ. Here k is in the reciprocal axes of the conventional cell."]}, "run_times": {"this_calculation": ["VASP, MS2 single point, 2 runs (14 atoms): 78 s (4×4×4 k-mesh, spin-polarised, light settings) and 93 s (6×6×6 k-mesh) on 4 vCPUs (AMD EPYC).", "The learned potential PET-OMat, finite-difference Hessian to precondition DFT's relaxation (14 atoms): 13 s on 4 vCPUs (AMD EPYC).", "VASP, MS2 relaxation (14 atoms, 4×4×4 k-mesh, 3 steps): 2.7 min on 4 vCPUs (AMD EPYC).", "VASP, MS2 single point with band energies (14 atoms, 4×4×4 k-mesh, bands at 44 k-points): 3.9 min on 4 vCPUs (AMD EPYC).", "Together these used 39 vCPU-minutes."]}}